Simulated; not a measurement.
{"formula": "TlMnTiCl6", "space_group": "Cc", "property": "relaxed structure and formation energy", "method": {"name": "r²SCAN+U+rVV10 (U = 1.7 eV on Mn and 1.4 eV on Ti)", "program": "our DFT code", "known_error": "On oxides and halides with a U in our tests, it missed measured formation enthalpies by 0.03 eV per atom and volumes by 2% on average. Its competing phases and elements may have used any of our builds. Put on one zero, their energies agreed within 0.13 meV per atom in nine of ten, but about one magnetic run in fifty ended in another state."}, "notes": ["A learned potential took the relaxation's first steps, and DFT finished it. No distortion of lower symmetry was looked for, except any that an order of spins or orbitals brings, so the crystal may be unstable against one.", "The values with spin–orbit coupling rest on a further run, with no atom moved and the spins started along c. All the others leave it out. In our tests on six compounds, our DFT code and VASP differed by 0.01 eV per atom on average in the coupling's effect on the formation energy.", "The hull is built from a list of measured and predicted phases of these elements, in the same method. Most of those were relaxed by a learned potential and then loosely by DFT, which in a few left the potential's cell as it was.", "The energies of the metals with a U, and of O₂, F₂ and Cl₂, each have a shift that is fitted to measured formation enthalpies.", "A label such as Cl1 counts that element's sites, in the structure's order.", "The crystal's structure is within 0.1 Å of space group P-31c.", "The formation energy is relative to hcp Tl, Mn's fitted energy, Ti's fitted energy and Cl₂'s fitted energy.", "Our list of phases has no other structure of this formula, so none was compared.", "In our tests on five chlorides and bromides, the gap in r²SCAN with a U was up to 1.5 eV too narrow.", "r²SCAN+U+rVV10 can choose the wrong magnetic order, or give one to a crystal that really has none.", "With a U, an order of the d orbitals can distort a crystal far more than it really does."], "caution": "Some of these results are doubtful; see the notes after them.", "values": {"formation_energy_eV_per_atom": -1.642, "energy_above_hull_meV_per_atom": 24, "band_gap_eV": 1.66, "gap_is_direct": true, "least_direct_gap_eV": 1.66, "density_g_per_cm3": 3.47, "volume_Å3_per_atom": 27.62, "magnetic_order": "ferromagnetic", "kind_of_order_is_decided_in_this_method": false, "net_moment_μB_per_formula_unit": 6.0, "formation_energy_with_spin_orbit_eV_per_atom": -1.621, "band_gap_with_spin_orbit_eV": 1.65, "dimensions_of_bonding": 3, "is_polar": false, "nearest_neighbours_Å": {"Ti–Cl": 2.43, "Mn–Cl": 2.52, "Tl–Cl": 3.13}, "neighbours": {"Tl": "6 Cl at 3.13 to 3.16 Å [TlCl₆ octahedron, angles 83 to 96°]", "Mn": "6 Cl (2 at 2.52, 1 at 2.53 and 3 at 2.54 Å) [MnCl₆ octahedron, angles 79 to 100°]", "Ti": "6 Cl (2 at 2.43, 2 at 2.44 and 2 at 2.46 Å) [TiCl₆ octahedron, angles 83 to 98°]", "Cl1, Cl2, Cl3, Cl4, Cl5 and Cl6": "1 Ti at 2.43 to 2.46 Å, 1 Mn at 2.52 to 2.54 Å (Ti–Cl–Mn 97 to 99°) and 1 Tl at 3.13 to 3.16 Å"}, "shortest_distances_of_other_pairs_Å": {"Mn–Ti": 3.73}, "lowest_mixture_of_other_formulas": [{"formula": "TlMnCl3", "space_group": "Pnma", "share_of_atoms": 0.556, "formation_energy_eV_per_atom": -1.48, "structure_is_from": "the Materials Project"}, {"formula": "TiCl3", "space_group": "P-1", "share_of_atoms": 0.444, "formation_energy_eV_per_atom": -1.898, "structure_is_from": "the Materials Project"}], "energy_above_that_mixture_meV_per_atom": 24}, "structure": {"cell": {"a": 6.493, "b": 11.254, "c": 13.61, "beta": 90.1}, "sites": [["Tl", "4a", 0, 0.0005, 0], ["Mn", "4a", 0.0064, 0.3351, 0.75], ["Ti", "4a", 0.002, 0.3328, 0.25], ["Cl", "4a", 0.1247, 0.495, 0.144], ["Cl", "4a", 0.1813, 0.189, 0.1474], ["Cl", "4a", 0.1976, 0.1841, 0.6465], ["Cl", "4a", 0.3086, 0.3148, 0.3529], ["Cl", "4a", 0.3209, 0.3095, 0.856], ["Cl", "4a", 0.3756, 0.0068, 0.853]], "relaxed_in": "r²SCAN+U+rVV10 (U = 1.7 eV on Mn and 1.4 eV on Ti)", "before_relaxation": {"source": "a calculated one from the Alexandria database", "space_group": "P-31c", "cell": {"a": 6.532, "c": 14.15}, "sites": [["Tl", "2b", 0, 0, 0], ["Mn", "2c", "1/3", "2/3", 0.25], ["Ti", "2d", "2/3", "1/3", 0.25], ["Cl", "12i", 0.0108, 0.381, 0.6506]]}}, "notes_on_the_results": {"notes": ["The crystal's relaxation began in space group P-31c with 18 atoms in the primitive cell, and didn't keep that symmetry.", "Through its 6 Cl, Tl shares corners with 6 Mn and 6 Ti. Through its 6 Cl, Mn shares edges with 3 Ti, and corners with 6 Tl. Through its 6 Cl, Ti shares edges with 3 Mn, and corners with 6 Tl.", "The magnetic order is undecided, since the lowest states are too close to rank with confidence.", "The gap depends on the order: in r²SCAN+U+rVV10 and on the same k-points, another state, with opposed spins and no net moment, has a gap that is 0.07 eV wider.", "Occupations of the d shells' natural orbitals, out of 1 for each spin, with U = 1.7 eV on Mn and 1.4 eV on Ti: Mn, majority 1.00 × 3, 0.99 × 2 and minority 0.09 × 2, 0.03, 0.02 × 2; Ti, majority 0.99, 0.26, 0.23, 0.11, 0.10 and minority 0.23, 0.22, 0.09 × 2, 0.06.", "The electrons with a U may settle in several states, and this is the lowest that a search found in this cell. The orbitals with a U have less symmetry than the starting structure, and the atoms were free to follow.", "The band gap is direct, at the zone-boundary point k = (0, 1, 0). Both edges of the gap belong to the majority spin. Here k is in the reciprocal axes of the conventional cell."]}, "run_times": {"relaxation_and_ground_state": ["The learned potential PET-OMat, first guess at the structure, which DFT may not use (18 atoms): 8 s on 4 vCPUs (AMD EPYC).", "Our DFT code, r²SCAN+U+rVV10 single point, 4 runs (18 atoms, spin-polarised): from 30 s to 96 s (both of those: 32 k-points) on 4 vCPUs (Intel Xeon), summing to 3.3 min.", "Our DFT code, r²SCAN+U+rVV10 single point, 28 runs (spin-polarised): from 13 s (18 atoms, 24 k-points, light settings) to 1.8 min (72 atoms, 6 k-points, light settings) on 16 vCPUs (Intel Xeon), summing to 20 min.", "Our DFT code, r²SCAN+U+rVV10 search for the lowest filling of the orbitals, 3 runs (18 atoms, 9 k-points, spin-polarised, light settings): 1.9 to 23 min each on 4 vCPUs (Intel Xeon), summing to 43 min.", "Our DFT code, r²SCAN+U+rVV10 relaxation, 7 runs (spin-polarised): from 39 s (18 atoms, 24 k-points, 3 steps) to 5.0 min (72 atoms, 3×3×3 k-mesh, 3 steps) on 16 vCPUs (Intel Xeon), summing to 15 min.", "Our DFT code, r²SCAN+U+rVV10 single point with band energies, 3 runs (18 atoms, spin-polarised): from 39 s (18 k-points, bands at 11 k-points) to 87 s (108 k-points, bands at 49 k-points) on 16 vCPUs (Intel Xeon), summing to 3.3 min.", "Our DFT code, r²SCAN+U+rVV10+SOC single point with band energies (18 atoms, 18 k-points, bands at 11 k-points): 52 s on 16 vCPUs (Intel Xeon).", "Together these used 13 vCPU-hours."]}}